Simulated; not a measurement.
{"formula": "Y2V4Ga3C3", "space_group": "C2/c", "property": "relaxed structure and formation energy", "method": {"name": "r²SCAN", "program": "dft", "known_error": "On magnetic metals in our tests, it missed measured formation enthalpies by 0.08 eV per atom and volumes by 2% on average. Its competing phases and elements may have used any of our builds. Put on one zero, their energies agreed within 0.13 meV per atom in nine of ten, but about one magnetic run in fifty ended in another state."}, "notes": ["A learned potential took the relaxation's first steps, and DFT finished it. No distortion of lower symmetry was looked for, except any that an order of spins or orbitals brings, so the crystal may be unstable against one.", "The hull is built from a list of measured and predicted phases of these elements, in the same method. Most of those were relaxed by a learned potential and then loosely by DFT, which in a few left the potential's cell as it was.", "In our tests the cohesive energies of 22 transition metals missed by 0.4 eV per atom on average, and a compound carries its elements' errors in proportion.", "The states at the Fermi level are averaged over about 0.1 eV.", "A label such as V1 counts that element's sites, in the structure's order.", "Our list of phases has no other structure of this formula, so none was compared."], "caution": "Some of these results are doubtful; see the notes after them.", "values": {"formation_energy_eV_per_atom": -0.643, "energy_above_hull_meV_per_atom": 53, "cohesive_energy_eV_per_atom": 5.5, "band_gap_eV": 0.0, "states_at_fermi_level_per_eV_per_atom": 0.59, "unenhanced_sommerfeld_coefficient_mJ_per_K2_per_mol_of_atoms": 1.38, "density_g_per_cm3": 6.23, "volume_Å3_per_atom": 13.92, "magnetic_order": "ferromagnetic", "kind_of_order_is_decided_in_this_method": false, "net_moment_μB_per_formula_unit": 0.64, "dimensions_of_bonding": 3, "is_polar": false, "nearest_neighbours_Å": {"V–C": 2.01, "Y–C": 2.43, "Ga–Ga": 2.69}, "neighbours": {"Y": "3 C (1 at 2.43 and 2 at 2.45 Å), 8 V at 3.07 to 3.24 Å, 6 Ga at 3.14 to 3.30 Å and 2 Y at 3.48 and 3.59 Å", "V1 and V2": "3 C at 2.01 to 2.03 Å, 5 V at 2.69 to 3.19 Å, 3 Ga at 2.80 to 2.85 Å and 4 Y at 3.07 to 3.24 Å", "Ga1 and Ga2": "4 Ga at 2.69 to 2.71 Å, 4 V at 2.80 to 2.85 Å and 4 Y at 3.14 to 3.30 Å", "C1 and C2": "4 V at 2.01 to 2.03 Å and 2 Y at 2.43 to 2.45 Å [CV₄Y₂ octahedron, angles 84 to 104°]"}, "lowest_mixture_of_other_formulas": [{"formula": "V6C5", "space_group": "P3_112", "share_of_atoms": 0.458, "formation_energy_eV_per_atom": -0.662, "structure_is_from": "the Materials Project"}, {"formula": "YGa2", "space_group": "P6/mmm", "share_of_atoms": 0.25, "formation_energy_eV_per_atom": -0.773, "structure_is_from": "the Materials Project"}, {"formula": "YGa", "space_group": "Cmcm", "share_of_atoms": 0.167, "formation_energy_eV_per_atom": -0.764, "structure_is_from": "the Materials Project"}, {"formula": "V2C", "space_group": "Pnma", "share_of_atoms": 0.125, "formation_energy_eV_per_atom": -0.572, "structure_is_by_analogy": true}], "energy_above_that_mixture_meV_per_atom": 53}, "structure": {"cell": {"a": 9.345, "b": 5.381, "c": 13.649, "beta": 103.28}, "sites": [["Y", "8f", 0.0387, 0.0789, 0.8808], ["V", "8f", 0.1089, 0.4029, 0.0732], ["V", "8f", 0.2322, 0.4243, 0.4268], ["Ga", "4e", 0, 0.4262, 0.25], ["Ga", "8f", 0.2471, 0.1618, 0.252], ["C", "4c", 0.25, 0.25, 0], ["C", "8f", 0.0894, 0.2687, 0.5]], "relaxed_in": "r²SCAN", "before_relaxation": {"source": "a calculated one from the Open Quantum Materials Database", "space_group": "C2/c", "cell": {"a": 9.385, "b": 5.407, "c": 13.692, "beta": 103.32}, "sites": [["Y", "8f", 0.0389, 0.0796, 0.8814], ["V", "8f", 0.1088, 0.4032, 0.0729], ["V", "8f", 0.232, 0.4239, 0.4271], ["Ga", "4e", 0, 0.4274, 0.25], ["Ga", "8f", 0.2456, 0.1589, 0.252], ["C", "4c", 0.25, 0.25, 0], ["C", "8f", 0.0889, 0.2673, 0.5]]}}, "notes_on_the_results": {"notes": ["Through its 3 C, Y shares edges with 1 Y and 2 V, and corners with 1 Y (Y–C–Y 180°) and 8 V. Through its 3 C, each V shares edges with 1 Y and 2 V, and corners with 4 Y and 5 V (V–C–V 96 to 180°). That count leaves out Ga.", "The formation energy is relative to hcp Y (ferromagnetic in r²SCAN, unlike the real metal; the moments lower that metal by about 40 meV per Y atom), bcc V, α-Ga and graphite.", "The V₂C in the mixture lies 9 meV per atom below a measured form, which is in space group Pbcn (COD 1533881).", "The magnetic order is undecided, since the lowest states are too close to rank with confidence. DFT often gives a metal weak moments that the real one lacks, so this one's may not be real."]}, "run_times": {"relaxation_and_ground_state": ["The learned potential PET-OMat, first guess at the structure, which DFT may not use (24 atoms): 13 s on 4 vCPUs (AMD EPYC).", "r²SCAN single point, 14 runs: from 15 s (24 atoms, 120 k-points, light settings) to 2.5 min (24 atoms, 120 k-points, spin-polarised, light settings) on 16 vCPUs (Intel Xeon), summing to 16 min.", "r²SCAN relaxation, 2 runs (24 atoms, 120 k-points, spin-polarised, 6 steps): 59 s to 1.9 min each on 16 vCPUs.", "r²SCAN single point with band energies (24 atoms, 288 k-points, bands at 215 k-points, spin-polarised): 2.2 min on 16 vCPUs (Intel Xeon).", "Together these used 5.7 vCPU-hours."]}}